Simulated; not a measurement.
{"formula": "Li3SbO4", "space_group": "P2/c", "property": "point defect", "of": {"defect": "Li on Sb's site"}, "method": {"name": "HSE06 supercell at one k-point, with the atoms held where r²SCAN left them after a search in PBEsol, and corrected for its size", "program": "VASP 6.6.1, with our DFT code for the band gap and the permittivities, and pydefect 0.10.1 for the correction"}, "notes": ["Charges from +2 to −4 were calculated, in a supercell of 96 atoms whose images lie 9.9 Å apart. There, at one mean-value k-point, away from Γ, VASP relaxed 31 defect structures with PBEsol, and then, with r²SCAN, the best at each charge that the defect held. A relaxation stops, often at its first step in the second functional, once it is predicted to gain under 4 meV more in the first or 8 meV in the second, and that gain is counted. One that runs out of steps may have up to 50 meV left. The size correction (after Kumagai and Oba) uses a static permittivity of 11.6 to 14.1 by axis.", "VASP then ran HSE06 on seven of the defect's structures and on the perfect cell, with the atoms held. Those are the states that were stable in r²SCAN or might become so, and the hybrid hasn't tested any other charge. The valence-band top is the perfect cell's highest level, moved by r²SCAN's step from its k-point to the true top, and the gap of 5.1 eV is HSE06's by our DFT code. These values leave out spin–orbit coupling, which hardly changes the ground state's gap.", "The remaining notes are on the crystal's structure and ground state.", "The gap in r²SCAN is typically 20 to 30% too narrow, by our tests."], "caution": "Some of these results are doubtful; see the notes after them.", "structure": {"cell": {"a": 5.113, "b": 6.079, "c": 5.113, "beta": 108.54}, "sites": [["Li", "2e", 0, 0.0709, 0.25], ["Li", "2e", 0, 0.6469, 0.25], ["Li", "2f", 0.5, 0.8891, 0.25], ["Sb", "2f", 0.5, 0.3555, 0.25], ["O", "4g", 0.255, 0.1386, 0.0227], ["O", "4g", 0.2762, 0.3977, 0.5061]], "relaxed_in": "r²SCAN", "starting_structure": "a measured one from the Crystallography Open Database"}, "values": {"stable_charges": null, "transition_levels": null}, "ground_state": {"method": "r²SCAN", "program": "our DFT code", "energy_above_hull_meV_per_atom": 0, "magnetic_order": "none"}, "notes_on_the_results": {"notes": ["Its levels in HSE06 aren't settled, since not every run finished soundly.", "Counting from the valence-band top, the study from r²SCAN's energies, in the same gap, has (+1/0) at 1.21 eV; (0/−1) at 1.68 eV; (−1/−2) at 2.55 eV; (−2/−3) at 3.01 eV; (−3/−4) at 3.51 eV.", "These further numbers aren't settled. By HSE06's own states, at +1, 0, −1, −2, −3 and −4, (+1/0) lies 0.88 eV above the valence-band top, (0/−1) lies 1.81 eV above the valence-band top, (−1/−2) lies 2.55 eV above the valence-band top and (−2/−4) lies 1.83 eV below the conduction-band bottom."], "on_the_method": {"known_error": "This sort of defect wasn't checked systematically, but donors' levels deeper than 0.1 eV were 0.3 eV from measured ones on average, and anion vacancies' 0.5 eV."}}, "run_times": {"this_property": ["Our DFT code, r²SCAN single point (16 atoms, 60 k-points): 8 s on 4 vCPUs (Intel Xeon 6975P-C).", "Our DFT code, HSE06 single point with band energies (16 atoms, 45 k-points, bands at 2 k-points): 59 s on 16 vCPUs (Intel Xeon).", "Our DFT code, r²SCAN single point with band energies (16 atoms, 126 k-points, bands at 4 k-points): 13 s on 4 vCPUs (Intel Xeon 6975P-C).", "Our DFT code, r²SCAN DFPT Γ-point phonons, permittivity and Born charges with their ground state (16 atoms, 60 k-points, further k-points of its own for the field's response): 26 s on 16 vCPUs (AMD EPYC).", "pydefect, finite-size charge corrections, 35 runs: 1 to 3 s each on 4 vCPUs (AMD EPYC), summing to 83 s.", "Its runs, timed or not, include those on the perfect crystal, and the semilocal search for the defect's structures."]}}